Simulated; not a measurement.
{"step": "cyclo[CH(SiCl2)CHCHCHCH]* → (Cp)* + SiCl2*", "abbreviations": {"Cp": "cyclopentadienyl, C5H5"}, "face": "NiSi₂(111)", "about": "Part of a network of reactions for the thermal atomic layer deposition of NiSi2 on itself. The slab was cut from the crystal at rev-vdW-DF2's lattice (a = 5.437 Å), and is 10.9 Å thick, with its lowest 50% of atoms held and Si outermost. In rev-vdW-DF2 it had the lowest surface energy of 18 endings of 9 low-index faces that aren't polar, each in its smallest cell, at chemical potentials midway between those of the film's equilibria with its two neighbouring solids. In rev-vdW-DF2's tests of this slab with Cl, CO and an adatom, a finer k-mesh than the energies' moved an energy of adsorption by up to 0.02 eV (2.5%), a wider cell (where the site was the same) by 0.009 eV (1.1%), and more held layers by 0.01 eV (1.2%), where the percentages are of those energies' mean size.", "method": "Plane-wave PAW DFT in our DFT code. rev-vdW-DF2 made the structures and vibrations, from starts that learned potentials proposed, and r²SCAN+rVV10, optB88-vdW and RPBE are single points on those structures. optB88-vdW is close kin to rev-vdW-DF2, so their agreement shows little, and RPBE has no dispersion, so it binds large fragments too weakly. A star marks what is adsorbed. Each fragment is alone in its cell on a clean face, where a film that grows is crowded and rough. Energies are electronic, with no zero-point energy unless they say so. The slab is Ni36Si72, with its lowest 54 atoms held, in a cell of 1.15 nm² by 27.5 Å, with a dipole correction. Its k-mesh is 2×2 shifted for structures and 3×3 shifted for energies, which are extrapolated from a Gaussian smearing of 0.2 eV. Each energy had a search for lower electronic states. rev-vdW-DF2's also tested for a magnet, and the other methods have spin only where it found one. Wavenumbers are with the slab held still, so by the reduced mass the stretch of a bond to one of its atoms is too low, by up to about half where that atom is much the lighter. Reactants and products are each at their lowest found, and apart, from runs that aren't among those timed here. Atoms count as bonded within 1.22 times the sum of their covalent radii plus 0.1 Å, and hollows of different stacking aren't told apart.", "search": "The learned potential PET-MAD began 18 scans and 40 guesses with the bonds half made, and refined the lowest, which it also tried at 24 other places. Another learned potential climbed from 32 copies of the lowest tops. DFT tried 4 of the lowest paths, and a lower one may exist. Moves between sites and conformers are taken to be faster than the step. One calculator jumped between all these structures, which is the likely cause of any warning on its trajectory's energy.", "known_errors": ["Against 15 barriers of small molecules on Ru, Rh, Ir and NiAl, derived from measurements (three are those of functionals that match molecular beams, one of them RPBE), the mean absolute error was 0.41 eV (46% of the mean size) in rev-vdW-DF2, 0.50 (55%) in r²SCAN+rVV10, 0.35 (39%) in optB88-vdW and 0.16 (18%) in RPBE. On average rev-vdW-DF2 put the 7 from the gas 0.56 eV (77%) too low, the 5 splittings on the surface 0.29 eV (31%) too low and the 3 recombinations 0.28 eV (22%) too high. In rev-vdW-DF2, 29 differences between them of over 0.2 eV (0.87 on average) were 58% off, and 86% had the right sign. So rev-vdW-DF2 missed our pass mark (0.2 eV and 25%, with differences under 50% off and 85% right in sign). RPBE met it. Trends between faces are barely tested. No measured case had a halogen, a precursor or a large ligand, or was on Mo or a silicide.", "A random 162 steps were searched again on PET-MAD alone, about three times as hard and from another seed. In rev-vdW-DF2 its top was over 0.1 eV lower (about 14% of a typical barrier) in 24, and that much higher in 11. Only 10 of the lower ones were converged saddles that lead to the products, and those were at most 0.5 eV lower.", "As a test of the program alone, VASP made r²SCAN+rVV10 single points on the same structures for 1099 steps of smaller fragments without spin. Its barriers differed from our DFT code's by a mean 0.004 eV (0.6% of their mean size), and by at most 0.03."], "outcome": "The top is a saddle that was converged on DFT's forces, with a negative curvature along its mode. DFT relaxations from its two sides gave the structures before and after it. Those could stop at 0.05 eV/Å, so either may be a shelf and no true minimum.", "top_above_the_reactants_eV": {"rev-vdW-DF2": 1.48, "r²SCAN+rVV10": 1.71, "optB88-vdW": 1.52, "RPBE": 1.49, "range": "0.23 eV, 15% of their mean size (0.23 eV without RPBE)"}, "reaction_energy_eV": {"rev-vdW-DF2": 0.69, "r²SCAN+rVV10": 0.9, "optB88-vdW": 0.67, "RPBE": 0.37, "range": "0.53 eV, 81% of their mean size (0.23 eV without RPBE)", "signs": "agree"}, "rates": {"about": "By transition-state theory, at kT/h over the highest in free energy of the top and the two sides, with no tunnelling, diffusion or count of equivalent paths. Where two fragments meet, a constant is per site, and is to be multiplied by both coverages. The adsorbate's atoms vibrate harmonically on a rigid slab, with imaginary modes and those under 50 cm⁻¹ raised to that, which understates the entropy of what is loosely bound.", "°C": [200, 300, 400], "forward": {"rev-vdW-DF2_zero_point_change_to_the_top_eV": -0.06, "rev-vdW-DF2_prefactor_over_the_top_at_300_°C_per_s": "6.7e+13", "log10_rate_constant_per_s": {"rev-vdW-DF2": [-1.4, 1.4, 3.3], "r²SCAN+rVV10": [-3.9, -0.7, 1.5], "optB88-vdW": [-1.9, 0.9, 2.9], "RPBE": [-1.6, 1.2, 3.2], "range": [2.5, 2.1, 1.8], "range_without_RPBE": [2.5, 2.1, 1.8]}}, "backward": {"rev-vdW-DF2_zero_point_change_to_the_top_eV": -0.02, "rev-vdW-DF2_prefactor_over_the_top_at_300_°C_per_s": "6.2e+11", "log10_rate_constant_per_s": {"rev-vdW-DF2": [3.6, 5.1, 6.1], "r²SCAN+rVV10": [3.3, 4.8, 5.9], "optB88-vdW": [2.9, 4.5, 5.6], "RPBE": [0.1, 2.1, 3.6], "range": [3.5, 3.0, 2.5], "range_without_RPBE": [0.7, 0.6, 0.5]}}}, "in_rev-vdW-DF2": {"apart": {"cyclo[CH(SiCl2)CHCHCHCH]*": "Si to 1 Si; C to 1 Si (×2)", "(Cp)*": "C to 1 Si", "SiCl2*": "Si to 2 Si"}, "along_the_path": {"before": {"eV_against_the_top_on_the_structures_mesh": -0.07, "parting_Si2–C4_Å": 2.0, "bonded": "Si to 1 Ni and 1 Si; C to 1 Si"}, "top": {"eV_against_the_top_on_the_structures_mesh": 0.0, "parting_Si2–C4_Å": 2.33, "bonded": "Si to 1 Ni and 1 Si; C to 1 Si"}, "after": {"eV_against_the_top_on_the_structures_mesh": -0.7, "parting_Si2–C4_Å": 3.91, "bonded": "Si to 2 Si; C to 1 Si"}}, "at_the_top": {"bonds_to_the_slab_Å": {"Si2–Ni(s)": [2.37], "Si2–Si(s)": [2.48], "C8–Si(s)": [2.04]}, "own_bonds_Å": {"Cl1–Si2": 2.15, "Si2–Cl3": 2.12, "Si2–C4": 2.33, "C4–C6": 1.41, "C6–C8": 1.46, "C8–C10": 1.48, "C4–C12": 1.47, "C10–C12": 1.36}, "bader_charge_e": -0.47, "bader_charges_e": {"Cl1": -0.72, "Si2": 1.48, "Cl3": -0.73, "C4": -0.22, "C6": -0.05, "C8": -0.47, "C10": -0.04, "C12": -0.03}, "work_function_eV": {"clean": 4.74, "with_it": 4.61}, "d_band_centre_of_the_bonded_atoms_when_clean_eV": -2.67, "largest_move_of_a_slab_atom_Å": 0.16, "wavenumbers_cm-1": "145i 55 60 72 101 108 126 134 155 182 213 219 258 421 444 561 597 715 768 776 797 831 897 904 959 984 1023 1037 1088 1213 1262 1334 1378 1513 2974 3038 3106 3131 3143", "structure_Å": "Cl1 0.00 0.00 2.80; Si2 -1.77 -0.60 1.74; Cl3 -3.18 0.59 2.79; C4 -1.84 -2.54 3.02; H5 -1.68 -1.77 3.79; C6 -0.79 -3.32 2.52; H7 0.27 -3.04 2.50; C8 -1.32 -4.61 2.08; H9 -0.69 -5.49 2.29; C10 -2.73 -4.60 2.53; H11 -3.41 -5.44 2.40; C12 -3.04 -3.37 3.02; H13 -4.02 -3.04 3.36; Ni(s) -1.33 -0.36 -0.57; Si(s) -3.33 -1.53 0.05; Si(s) -1.33 -4.75 0.04"}}, "run_times": ["a search for a fragment's poses with the learned potential PET-MAD (121 atoms): 1,384 s on 16 vCPUs (AMD EPYC).", "a search for a step's saddles with the learned potential PET-MAD (121 atoms): 2,587 s on 16 vCPUs (AMD EPYC).", "rev-vdW-DF2 search for a saddle and its ends in our DFT code, with the learned potential PET-MAD choosing the steps, 2 runs (121 atoms): 536 to 1,319 s each on 16 vCPUs (AMD EPYC).", "rev-vdW-DF2 relaxation of a slab in our DFT code (108 atoms): 33 s on 16 vCPUs (AMD EPYC).", "rev-vdW-DF2 single point on a slab in our DFT code, with a search for lower electronic states, 3 runs (108 to 121 atoms): 26 to 681 s each on 16 vCPUs (AMD EPYC).", "r²SCAN+rVV10 single point on a slab in our DFT code, with a search for lower electronic states, 2 runs (108 to 121 atoms): 128 to 206 s each on 16 vCPUs (AMD EPYC).", "optB88-vdW single point on a slab in our DFT code, with a search for lower electronic states, 2 runs (108 to 121 atoms): 47 to 50 s each on 16 vCPUs (AMD EPYC).", "RPBE single point on a slab in our DFT code, with a search for lower electronic states, 2 runs (108 to 121 atoms): 45 to 54 s each on 16 vCPUs (AMD EPYC).", "searches for saddles and their ends with a learned potential, and not DFT (121 atoms): 27 s on one shared H100.", "rev-vdW-DF2 force constants of an adsorbate by finite differences in our DFT code, 3 runs (121 atoms): 376 to 703 s each on 16 vCPUs (AMD EPYC)."]}